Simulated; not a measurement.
{"formula": "C18H24N6O6S2", "space_group": "P-1", "property": "effective masses", "method": {"name": "r²SCAN+rVV10 without spin–orbit coupling or phonons, as the bare bands' conductivity masses, averaged over each edge's carriers at 300 K", "program": "The DFT code and BoltzTraP2 26.3.1"}, "notes": ["A carrier's mass is the harmonic mean over directions.", "The distance to the next band is the least at one k-point, among the states within 0.1 eV of the edge.", "A density-of-states mass gives the effective density of states at 300 K, and can lie under the conductivity mass where a band isn't parabolic.", "Values are capped at 50 mₑ. A heavier mass is only rough, and the interpolation's noise can make it far too light.", "Coordinates of k are in the reciprocal axes of the conventional cell.", "The remaining notes are on the crystal's structure and ground state.", "In a crystal of molecules, the gap in r²SCAN+rVV10 was typically 35 to 45% narrower than by G₀W₀ in our tests."], "values": {"electron_mass_mₑ": 12, "electron_masses_by_direction_mₑ": {"at 6° from a": 5.2, "at 11° from b": 19, "normal to the ab plane": "over 50"}, "electron_density_of_states_mass_mₑ": 6.7, "effective_density_of_conduction_states_at_300_K_per_cm3": 4.4e+20, "conduction_bottom_at": "zone-boundary point k = (0.5, 0, 0.5)", "distance_to_the_next_conduction_band_eV": 0.71, "hole_mass_mₑ": 3.8, "hole_masses_by_direction_mₑ": {"at 2° from [110]": 2.1, "at 7° from [1−10]": 3.1, "normal to the ab plane": "over 50"}, "hole_density_of_states_mass_mₑ": 3.8, "effective_density_of_valence_states_at_300_K_per_cm3": 1.9e+20, "valence_top_at": "zone-boundary point k = (0.5, 0, 0)", "distance_to_the_next_valence_band_eV": 0.45}, "structure": {"cell": {"a": 6.075, "b": 7.158, "c": 12.88, "alpha": 75.59, "beta": 83.11, "gamma": 84.45}, "sites": [["C", "2i", 0.017, 0.2132, 0.1043], ["C", "2i", 0.0227, 0.9728, 0.6088], ["C", "2i", 0.1794, 0.9527, 0.4307], ["C", "2i", 0.2021, 0.9255, 0.5399], ["C", "2i", 0.2711, 0.4391, 0.4315], ["C", "2i", 0.3251, 0.3832, 0.6239], ["C", "2i", 0.3432, 0.5115, 0.3252], ["C", "2i", 0.397, 0.455, 0.514], ["C", "2i", 0.4537, 0.3991, 0.7016], ["H", "2i", 0.0156, 0.9283, 0.106], ["H", "2i", 0.0409, 0.9521, 0.6937], ["H", "2i", 0.0656, 0.4875, 0.1079], ["H", "2i", 0.1171, 0.3672, 0.4533], ["H", "2i", 0.1688, 0.3151, 0.6459], ["H", "2i", 0.2471, 0.4993, 0.2619], ["H", "2i", 0.2754, 0.0068, 0.1092], ["H", "2i", 0.2799, 0.6247, 0.8939], ["H", "2i", 0.2963, 0.8741, 0.8751], ["H", "2i", 0.2997, 0.3564, 0.0654], ["H", "2i", 0.3186, 0.9167, 0.3764], ["H", "2i", 0.3592, 0.8677, 0.5712], ["O", "2i", 0.126, 0.3112, 0.8504], ["O", "2i", 0.4507, 0.0852, 0.8534], ["O", "2i", 0.4729, 0.3887, 0.9039], ["N", "2i", 0.1116, 0.0404, 0.0986], ["N", "2i", 0.1427, 0.358, 0.1014], ["N", "2i", 0.2031, 0.7593, 0.8841], ["S", "2i", 0.3695, 0.2893, 0.8378]], "relaxed_in": "r²SCAN+rVV10", "starting_structure": "a measured one from the Crystallography Open Database"}, "ground_state": {"method": "r²SCAN+rVV10", "program": "dft", "energy_above_hull_meV_per_atom": 139, "magnetic_order": "none"}, "notes_on_the_results": {"notes": ["Electrons, whose edge lies at the zone-boundary point k = (0.5, 0, 0.5): 5.16 mₑ at 6° from a, 19.0 at 11° from b and 150 normal to the ab plane, with a harmonic mean of 11.8. Their density-of-states mass, with all bands and valleys, is 6.75 mₑ. At the edge's own wavevector, the next band lies 0.79 eV higher. Among the states within 0.1 eV of the edge, that vertical distance falls to about 0.71 eV.", "The valence band comes within 0.02 eV of its top at the zone-boundary point k = (0.5, 0, 0.5) too.", "Holes, whose edge lies at the zone-boundary point k = (0.5, 0, 0): 2.15 mₑ at 2° from [110], 3.15 at 7° from [1−10] and 520 normal to the ab plane, with a harmonic mean of 3.82. Their band comes within 0.02 eV of that edge at the zone-boundary point k = (0.5, 0, 0.5), where the gap counts as direct. Their density-of-states mass, with all bands and valleys, is 3.84 mₑ. At the edge's own wavevector, the next band lies 0.50 eV lower. Among the states within 0.1 eV of the edge, that vertical distance falls to about 0.45 eV."], "on_the_method": {"known_error": "We have no test on crystals of molecules or on bands as narrow as its electrons' and holes', whose masses depend strongly on the functional, and whose real carriers often hop as small polarons."}}, "run_times": {"this_property": ["r²SCAN+rVV10 single point with band energies, 4 runs (56 atoms, 24 k-points): from 17 s (bands at 55 k-points) to 54 s (bands at 320 k-points) on 16 vCPUs (Intel Xeon), summing to 2.8 min.", "BoltzTraP2, band interpolation and Boltzmann transport (56 atoms, 2 bands, 240 irreducible k-points): 2 s on 4 vCPUs (Intel Xeon).", "Together these used 44 vCPU-minutes."]}}